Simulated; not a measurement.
{"formula": "CaCN2", "space_group": "R-3m", "property": "point defect", "of": {"defect": "Dy on Ca's site"}, "method": {"name": "HSE06 supercell at one k-point, with the atoms held where r²SCAN left them after a search in PBEsol, and corrected for its size, with the 4f electrons of Dy held in the core, as many as Dy³⁺ has", "program": "VASP 6.6.1, with our DFT code for the band gap and the permittivities, and pydefect 0.10.1 for the correction", "known_error": "This sort of defect wasn't checked systematically, but donors' levels deeper than 0.1 eV were 0.3 eV from measured ones on average, and anion vacancies' 0.5 eV; any level at which the 4f shell of Dy gains or loses an electron is missing, and so is any charge that needs one."}, "notes": ["Charges from +1 to −1 were calculated, in a supercell of 64 atoms whose images lie 9.8 Å apart. There, at one mean-value k-point, away from Γ, VASP relaxed nine defect structures with PBEsol, and then, with r²SCAN, the best at each charge that the defect held. A relaxation stops, often at its first step in the second functional, once it is predicted to gain under 4 meV more in the first or 8 meV in the second, and that gain is counted. One that runs out of steps may have up to 50 meV left. The size correction (after Kumagai and Oba) uses a static permittivity of 6.1 to 10.3 by axis.", "The 4f electrons of Dy are held in the core, so any band edge, level or trapping that they would bring is left out.", "This Dy has its usual valence at a charge of +1, so at −1 the last electrons may be trapped on the host's atoms beside it. Only the nearest neighbours are listed, so longer bonds may be left out.", "The remaining notes are on the crystal's structure and ground state.", "The gap in r²SCAN is typically 20 to 30% too narrow, by our tests."], "caution": "Some of these results are doubtful; see the notes after them.", "values": {"host_band_gap_eV": 4.82, "stable_charges": null, "transition_levels": [{"charges": "+1/-1", "above_valence_band_eV": null, "below_conduction_band_eV": null}]}, "structure": {"cell": {"a": 3.683, "c": 14.795}, "sites": [["Ca", "3a", 0, 0, 0], ["C", "3b", 0, 0, 0.5], ["N", "6c", 0, 0, 0.417]], "relaxed_in": "r²SCAN", "starting_structure": "a measured one from the Crystallography Open Database"}, "ground_state": {"method": "r²SCAN", "program": "our DFT code", "energy_above_hull_meV_per_atom": 0, "magnetic_order": "none"}, "notes_on_the_results": {"notes": ["VASP then ran HSE06 on two of the defect's structures and on the perfect cell, with the atoms held. Those are the states that were stable in r²SCAN or might become so, and the hybrid hasn't tested any other charge. The valence-band top is the perfect cell's highest level, moved by r²SCAN's step from its k-point to the true top, and the gap of 4.8 eV is HSE06's by our DFT code.", "As the Fermi level rises through the gap, the defect's charge seems to go from +1 to −1. (+1/−1) isn't settled: at a charge of 0, the search for a trapped electron found only one that has at most a quarter of its orbital on any one atom, and whose depth this method can't give. Such a carrier can still be a small polaron that one atom shares with its neighbours. By r²SCAN or r²SCAN+rVV10, with the self-interaction taken out, most that we examined had over two thirds of their orbital on seven atoms. Whatever that state's energy, the charges +1 and −1 cross 4.12 eV above the valence-band top and 0.70 eV below the conduction-band bottom, so the donor level is at least that deep. The charge of −1 may not be stable at all, since the state at a charge of 0 may lie lower.", "Counting from the valence-band top, the study from r²SCAN's energies, in the same gap, has (+1/−1) unsettled at 3.99 eV.", "At a charge of +1, it has 6 N at 2.36 Å, where Ca had 6 N at 2.46 Å. At a charge of −1, it has 6 N at 2.28 to 2.70 Å and 1 C at 2.42 Å, where Ca had 6 N at 2.46 Å, and lies 0.4 Å off the site.", "HSE06 often makes so wide a gap too narrow, by a few tenths of an eV or, in the widest, by over 2 eV, so levels may lie further from one edge or both than is given, and one just inside the true gap may be missed."]}, "run_times": {"this_property": ["Our DFT code, r²SCAN single point (4 atoms, 196 k-points): 3 s on 4 vCPUs (AMD EPYC).", "Our DFT code, HSE06 single point with band energies (4 atoms, 108 k-points, bands at 3 k-points): 8 s on 16 vCPUs (AMD EPYC).", "Our DFT code, r²SCAN single point with band energies (4 atoms, 320 k-points, bands at 4 k-points): 5 s on 4 vCPUs (AMD EPYC).", "Our DFT code, r²SCAN DFPT Γ-point phonons, permittivity and Born charges with their ground state (4 atoms, 196 k-points, further k-points of its own for the field's response): 13 s on 4 vCPUs (AMD EPYC).", "pydefect, finite-size charge corrections, 17 runs: 2 to 5 s each on 4 vCPUs (AMD EPYC), summing to 52 s.", "Its runs, timed or not, include those on the perfect crystal, and the semilocal search for the defect's structures."]}}